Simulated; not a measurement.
{"formula": "Pd3PtAu12", "space_group": "P4/mmm", "property": "optical response and colour of a metal", "method": {"name": "r²SCAN", "program": "dft", "known_error": "In our tests on 21 metals, its reflectance near 633 nm missed the measured one by 4 percentage points in the median, but by 19 to 28 in copper, TiN and AuAl₂, and in an earlier test by 38 in VN."}, "notes": ["The spectrum is that of independent particles, without local fields or spin–orbit coupling. The free electrons' damping isn't calculated, but taken as 0.1 eV. The transitions between bands are smeared by 0.1 eV, and their lifetimes, which would smooth peaks and dips, are left out.", "A reflectance is a flat surface's at normal incidence, and the colour is that of its mirror reflection in daylight. They and ε are means over polarisations. The film is free-standing and has that mean ε, and the sunlight is AM1.5G. The sphere is far smaller than the wavelength, and a value for a range is a mean over photon energy. The dip is the lowest clear local minimum from 390 to 750 nm, and its place is only rough.", "r²SCAN puts the filled d bands of Au too high, so any transitions from them begin too low, in a true metal by some tenths of an eV.", "The lowest plasmon is taken as the first energy at which ε₁ rises through zero with an ε₂ under 2, or under 5 if that zero is sharp. The strongest peak of energy loss can lie far higher. Over 8 eV ε₁ often grazes zero, so the plasmon can be many eV wide, and another zero could have counted. Its energy hasn't been tested against measurement."], "values": {"unscreened_plasma_energy_of_free_electrons_eV": 6.96, "polarisation_of_plasmon_and_onset": "none, as they are those of the mean ε", "lowest_plasmon_eV": 21.43, "interband_onset_eV": null, "reflectance_percent": {"450 nm": 54, "550 nm": 51, "633 nm": 60, "650 nm": 61}, "permittivity_at_633_nm": {"ε1": -6.7, "ε2": 14}, "dip_in_reflectance": {"wavelength_nm": 520, "reflectance_percent": 49}, "interband_ε2": {"0.5 eV": 5.9, "0.75 eV": 5.0, "1 eV": 14, "1.25 eV": 19, "1.5 eV": 18, "2 eV": 13, "3 eV": 12, "5 eV": 5.2}, "plasmonic_quality_−ε1/ε2_at_633_nm": 0.49, "colour_CIELAB": {"L*": 78, "a*": 7, "b*": -1, "C*": 7}, "sunlight_absorbed_by_an_opaque_piece_percent": 34, "daylight_through_a_10_nm_film_percent": 32, "width_of_hyperbolic_range_eV": 0.0, "absorption_of_a_small_sphere_in_water_um2_per_um3": {"400 to 700 nm": 19, "700 to 1350 nm": 5.6}, "mean_interband_ε2_from_800_to_2500_nm": 13}, "structure": {"cell": {"a": 4.064, "c": 16.312}, "sites": [["Pd", "1a", 0, 0, 0], ["Pd", "2g", 0, 0, 0.25], ["Pt", "1b", 0, 0, 0.5], ["Au", "1c", 0.5, 0.5, 0], ["Au", "1d", 0.5, 0.5, 0.5], ["Au", "2h", 0.5, 0.5, 0.2495], ["Au", "4i", 0, 0.5, 0.1249], ["Au", "4i", 0, 0.5, 0.3745]], "relaxed_in": "r²SCAN", "starting_structure": "a calculated one from the Alexandria database"}, "ground_state": {"method": "r²SCAN", "program": "dft", "energy_above_hull_meV_per_atom": 13, "magnetic_order": "none"}, "notes_on_the_results": {"notes": ["The free electrons' plasma energy is 6.96 eV (6.9 across c and 7.0 along c). The mean ε₁ first rises through zero at 5.38 eV, but with an ε₂ of 4.9 that is too damped to count as a plasmon. With such a loss a zero counts only if its width is under a fifth of its energy, and this one's width is more than that energy. The lowest zero that is sharp, or has little loss, is the plasmon at 21.43 eV.", "Up to 8 eV, the mean ε₂ of the transitions between bands has a local peak of 19 at 1.3 eV. It is already over 1 at 0.3 eV, the lowest energy that is looked at, so no onset is given. A clear window, in which it stays under 1 just above the plasmon, is looked for only where the plasmon lies under 5 eV.", "The absorption of a small sphere of it in water has no strong, clear peak between 0.5 and 5 eV, but rises to 73 μm² per μm³ by 5 eV. The sphere's plasmon needs ε₁ near −3.5 and a small ε₂."]}, "run_times": {"this_property": ["r²SCAN single point with independent-particle optics (16 atoms, 256 k-points, 128-point k-mesh for the optics, 252 bands, k·p interpolation between the k-points): 6.7 min on 4 vCPUs (Intel Xeon)."]}}